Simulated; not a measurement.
{"formula": "BaCe(CO3)2F", "space_group": "R-3m", "property": "phonon spectrum", "method": {"name": "harmonic phonons by finite displacements in r²SCAN+U", "program": "The DFT code for the forces and phonopy 4.13 for the interpolation, with our own scripts for the force constants and sums", "known_error": "In our tests of r²SCAN on magnetic insulators, mostly with a U, the highest optical frequency at Γ, without any longitudinal shift, was typically 1% from the measured one and at worst 35% (17 crystals), and the entropy, which lacks the spins' part, up to 22% too low (4)."}, "notes": ["The force constants are from frozen waves at 4 distinct wavevectors, on a superlattice that is at least 10 Å across.", "The LO–TO splitting is from Born charges and ε∞ found by perturbation theory with PBEsol+U, on the crystal as relaxed in PBEsol+U, with a U of 4 eV on Ce, so the longitudinal modes and the highest frequency are less sure than the rest.", "The optical frequencies at Γ are without the shift of the longitudinal modes.", "The sums over the modes are given whether or not the crystal survives to each temperature, and leave out anharmonicity, thermal expansion and the spins' part.", "An instability between the calculated wavevectors could be missed, as could a weak one to a uniform strain.", "The Debye temperature is that of a Debye spectrum with the same mean frequency, and can lie far from the usual one, which rests on the sound waves.", "The dispersion's lines are in the reciprocal axes of the conventional cell, and run from Γ up to the wave that doubles the primitive cell. A point with * is interpolated, which is least sure for the lowest branches, and can make a real mode imaginary. At ζ = 0 the longitudinal modes have their shift for that direction.", "Wavevectors q are in the reciprocal axes of the conventional cell.", "The remaining notes are on the crystal's structure and ground state.", "In our tests on UO₂, CeO₂ and CeF₃, the gap in r²SCAN+U was about 1 to 3 eV too narrow (against the measured gaps in Chen and Kaltsoyannis, J. Phys. Chem. C 126, 11426, 2022; Lukens et al., Chemical Science, 2023; and Itoh et al., Journal of Luminescence, 2009).", "r²SCAN+U can choose the wrong magnetic order, or give one to a crystal that really has none."], "caution": "The crystal's structure or ground state is in some doubt; see the notes after the results.", "structure": {"cell": {"a": 5.078, "c": 38.152}, "sites": [["Ba", "3a", 0, 0, 0], ["Ba", "3b", 0, 0, 0.5], ["Ce", "6c", 0, 0, 0.2449], ["C", "6c", 0, 0, 0.1075], ["C", "6c", 0, 0, 0.3734], ["O", "18h", 0.1459, 0.8541, 0.3727], ["O", "18h", 0.1457, 0.8543, 0.1066], ["F", "6c", 0, 0, 0.1837]], "relaxed_in": "r²SCAN+U (U = 1 eV on Ce)", "starting_structure": "a measured one from the Crystallography Open Database"}, "values": {"has_imaginary_modes": false, "highest_frequency_cm-1": 1541, "optical_frequencies_at_gamma_cm-1": [47, 47, 56, 56, 73, 76, 76, 83, 100, 100, 103, 107, 130, 130, 139, 141, 141, 142, 142, 180, 180, 202, 202, 203, 203, 207, 215, 215, 216, 216, 234, 237, 237, 250, 271, 271, 297, 342, 351, 688, 688, 689, 689, 708, 708, 709, 709, 847, 852, 872, 873, 1098, 1099, 1110, 1110, 1419, 1419, 1442, 1442, 1478, 1478, 1482, 1482], "highest_longitudinal_frequency_at_gamma_cm-1": 1539, "frequencies_at_zone_boundary_cm-1": {"q = (0, 0, 3/2)": [26, 26, 35, 35, 57, 57, 58, 59, 73, 78, 78, 83, 100, 100, 131, 132, 132, 134, 134, 146, 146, 155, 186, 186, 199, 199, 204, 204, 210, 210, 216, 216, 234, 234, 241, 241, 270, 270, 287, 299, 351, 383, 688, 688, 689, 689, 708, 708, 709, 709, 852, 852, 873, 877, 1099, 1099, 1110, 1110, 1419, 1419, 1442, 1442, 1480, 1480, 1481, 1481], "q = (0, 1/2, 1)": [29, 43, 66, 72, 74, 81, 87, 89, 93, 100, 106, 123, 124, 129, 130, 139, 153, 163, 169, 169, 172, 186, 187, 201, 202, 203, 205, 205, 215, 237, 237, 242, 243, 245, 245, 248, 269, 270, 291, 295, 327, 332, 684, 686, 693, 701, 710, 710, 728, 728, 846, 847, 866, 867, 1091, 1091, 1100, 1100, 1416, 1434, 1471, 1471, 1473, 1495, 1528, 1539], "q = (1/2, 0, 1/2)": [33, 46, 58, 73, 80, 82, 82, 90, 93, 107, 113, 116, 117, 127, 129, 142, 156, 158, 169, 170, 179, 184, 187, 197, 202, 203, 204, 206, 218, 233, 238, 238, 242, 244, 248, 254, 270, 273, 285, 295, 328, 332, 684, 686, 693, 701, 710, 710, 728, 728, 846, 847, 866, 867, 1090, 1091, 1100, 1100, 1416, 1435, 1469, 1473, 1477, 1488, 1528, 1541]}, "dispersion_cm-1": {"(ζ, 0, 0)": {"ζ = 0": [0, 0, 0, 47, 56, 56, 60, 73, 76, 82, 83, 100, 103, 107, 130, 130, 131, 139, 141, 142, 142, 178, 180, 185, 202, 203, 203, 207, 215, 215, 216, 216, 233, 234, 237, 250, 271, 271, 297, 330, 342, 351, 688, 689, 689, 689, 709, 709, 709, 717, 847, 852, 872, 873, 1098, 1099, 1110, 1110, 1419, 1442, 1442, 1461, 1478, 1482, 1482, 1539], "ζ = 3/4*": [37, 49, 54, 60, 60, 77, 78, 83, 95, 98, 104, 106, 107, 112, 125, 136, 152, 153, 156, 158, 175, 181, 185, 198, 199, 199, 202, 206, 210, 218, 232, 236, 239, 239, 242, 258, 264, 270, 283, 314, 336, 339, 687, 687, 690, 695, 709, 710, 719, 722, 847, 848, 869, 869, 1094, 1095, 1103, 1106, 1418, 1438, 1469, 1475, 1477, 1487, 1508, 1534], "ζ = 3/2": [29, 43, 66, 72, 74, 81, 87, 89, 93, 100, 106, 123, 124, 129, 130, 139, 153, 163, 169, 169, 172, 186, 187, 201, 202, 203, 205, 205, 215, 237, 237, 242, 243, 245, 245, 248, 269, 270, 291, 295, 327, 332, 684, 686, 693, 701, 710, 710, 728, 728, 846, 847, 866, 867, 1091, 1091, 1100, 1100, 1416, 1434, 1471, 1471, 1473, 1495, 1528, 1539]}, "(ζ, ζ, 0)": {"ζ = 0": [0, 0, 0, 47, 56, 56, 60, 73, 76, 82, 83, 100, 103, 107, 130, 130, 131, 139, 141, 142, 142, 178, 180, 185, 202, 203, 203, 207, 215, 215, 216, 216, 233, 234, 237, 250, 271, 271, 297, 330, 342, 351, 688, 689, 689, 689, 709, 709, 709, 717, 847, 852, 872, 873, 1098, 1099, 1110, 1110, 1419, 1442, 1442, 1461, 1478, 1482, 1482, 1539], "ζ = 1/3*": [25, 25, 62, 74, 84, 85, 99, 99, 110, 112, 125, 127, 127, 134, 139, 139, 139, 145, 172, 174, 179, 184, 186, 199, 199, 203, 208, 211, 223, 223, 234, 234, 239, 249, 251, 251, 272, 277, 287, 288, 327, 327, 685, 691, 691, 696, 715, 716, 724, 724, 846, 846, 866, 866, 1090, 1090, 1099, 1099, 1434, 1452, 1452, 1463, 1497, 1508, 1509, 1514], "ζ = 1/2": [29, 43, 66, 72, 74, 81, 87, 89, 93, 100, 106, 123, 124, 129, 130, 139, 153, 163, 169, 169, 172, 186, 187, 201, 202, 203, 205, 205, 215, 237, 237, 242, 243, 245, 245, 248, 269, 270, 291, 295, 327, 332, 684, 686, 693, 701, 710, 710, 728, 728, 846, 847, 866, 867, 1091, 1091, 1100, 1100, 1416, 1434, 1471, 1471, 1473, 1495, 1528, 1539]}, "(0, 0, ζ)": {"ζ = 0": [0, 0, 0, 47, 47, 56, 56, 73, 76, 76, 83, 100, 100, 103, 112, 130, 130, 141, 141, 142, 142, 157, 180, 180, 202, 202, 203, 203, 215, 215, 216, 216, 233, 234, 237, 237, 271, 271, 289, 297, 351, 380, 688, 688, 689, 689, 709, 709, 709, 709, 852, 852, 873, 876, 1099, 1099, 1110, 1110, 1419, 1419, 1442, 1442, 1478, 1478, 1482, 1482], "ζ = 3/4*": [16, 16, 30, 43, 43, 57, 57, 73, 77, 77, 83, 84, 100, 100, 124, 131, 131, 137, 137, 145, 145, 156, 183, 183, 200, 200, 203, 203, 213, 213, 216, 216, 233, 234, 239, 239, 270, 270, 288, 298, 351, 382, 688, 688, 689, 689, 709, 709, 709, 709, 852, 852, 873, 877, 1099, 1099, 1110, 1110, 1419, 1419, 1442, 1442, 1479, 1479, 1482, 1482], "ζ = 3/2": [26, 26, 35, 35, 57, 57, 58, 59, 73, 78, 78, 83, 100, 100, 131, 132, 132, 134, 134, 146, 146, 155, 186, 186, 199, 199, 204, 204, 210, 210, 216, 216, 234, 234, 241, 241, 270, 270, 287, 299, 351, 383, 688, 688, 689, 689, 708, 708, 709, 709, 852, 852, 873, 877, 1099, 1099, 1110, 1110, 1419, 1419, 1442, 1442, 1480, 1480, 1481, 1481]}}, "density_of_states": {"bin_width_cm-1": 100, "percent_of_modes": [14, 23, 23, 4, 0, 0, 6, 6, 6, 0, 4, 2, 0, 0, 9, 3]}, "mean_frequency_cm-1": 493, "mean_frequency_by_element_cm-1": {"Ba": 84, "Ce": 131, "C": 1015, "O": 498, "F": 194}, "debye_temperature_of_the_mean_frequency_K": 947, "widest_gap_cm-1": 306, "branch_groups": [{"branches": 42, "range_cm-1": [0, 383], "kinetic_energy_percent": {"O": 51, "Ba": 14, "Ce": 14, "F": 14}}, {"branches": 4, "range_cm-1": [684, 701], "kinetic_energy_percent": {"O": 91}}, {"branches": 4, "range_cm-1": [708, 728], "kinetic_energy_percent": {"O": 93}}, {"branches": 2, "range_cm-1": [846, 852], "kinetic_energy_percent": {"C": 77, "O": 23}}, {"branches": 2, "range_cm-1": [866, 877], "kinetic_energy_percent": {"C": 78, "O": 22}}, {"branches": 4, "range_cm-1": [1090, 1110], "kinetic_energy_percent": {"O": 100}}, {"branches": 8, "range_cm-1": [1416, 1541], "kinetic_energy_percent": {"C": 73, "O": 27}}], "zero_point_energy_meV_per_atom": 91.8, "vibrational_free_energy_meV_per_atom": {"50 K": 91, "100 K": 89, "200 K": 77, "298 K": 57, "600 K": -34, "1000 K": -205}, "vibrational_entropy_J_per_K_mol_atoms": {"50 K": 2.5, "100 K": 7.3, "200 K": 15.7, "298 K": 22.0, "600 K": 35.3, "1000 K": 46.7}, "isochoric_heat_capacity_J_per_K_mol_atoms": {"50 K": 4.5, "100 K": 9.7, "200 K": 14.4, "298 K": 16.8, "600 K": 21.1, "1000 K": 23.2}, "isochoric_specific_heat_at_298_K_J_per_g_K": 0.445, "mean_on_site_force_constant_N_per_m": {"Ba": 75, "Ce": 189, "C": 907, "O": 389, "F": 53}, "rms_displacement_along_one_axis_at_298_K_Å": {"Ba": 0.126, "Ce": 0.082, "C": 0.086, "O": 0.113, "F": 0.183}, "rms_displacement_along_one_axis_at_0_K_Å": {"Ba": 0.043, "Ce": 0.034, "C": 0.052, "O": 0.064, "F": 0.081}, "rms_displacement_by_axis_at_298_K_Å": {"Ba": {"c": 0.094, "perpendicular to c": 0.14}, "Ce": {"c": 0.083, "perpendicular to c": 0.082}, "C": {"c": 0.093, "perpendicular to c": 0.083}, "O": {"c": 0.123, "perpendicular to c": 0.107}, "F": {"c": 0.096, "perpendicular to c": 0.214}}}, "ground_state": {"method": "r²SCAN+U", "program": "dft", "energy_above_hull_meV_per_atom": 2, "magnetic_order": "ferromagnetic", "kind_of_order_is_decided_in_this_method": false}, "notes_on_the_results": {"notes": ["The zone's boundary is listed only where a wave doubles the cell. The softest mode there has 40% of its kinetic energy on Ba, 38% on Ce and 16% on O, and moves the atoms mostly perpendicular to c. Ba moves furthest.", "The forces are those of its calculated ferromagnetic order at 0 K.", "The remaining notes are on the crystal's structure and ground state.", "The magnetic order is undecided, since the lowest states are too close to rank with confidence."]}, "run_times": {"this_property": ["r²SCAN+U single point, 50 runs (spin-polarised): from 26 s (22 atoms, 128 k-points) to 13 min (44 atoms, 64 k-points) on 16 vCPUs (AMD EPYC), summing to 6.2 h.", "r²SCAN+U single point, 22 runs (44 atoms, 64 k-points, spin-polarised): 7.9 to 14 min each on 32 vCPUs (AMD EPYC), summing to 4.0 h.", "PBEsol+U single point, 5 runs (22 atoms, spin-polarised): from 10 s (25 k-points, light settings) to 52 s (169 k-points) on 4 vCPUs (AMD EPYC), summing to 2.0 min.", "PBEsol+U search for the lowest filling of the orbitals, 2 runs (22 atoms, 16 k-points, spin-polarised, light settings): 8 to 59 s each on 4 vCPUs (AMD EPYC).", "PBEsol+U relaxation (22 atoms, 49 k-points, spin-polarised, 7 steps): 35 s on 16 vCPUs (AMD EPYC).", "PBEsol+U single point with band energies, 2 runs (22 atoms, 169 k-points, spin-polarised): 14 s (bands at 3 k-points) and 23 s (bands at 38 k-points) on 16 vCPUs (AMD EPYC).", "PBEsol+U DFPT permittivity and Born charges with their ground state (22 atoms, 49 k-points, spin-polarised): 4.3 min on 16 vCPUs (AMD EPYC).", "phonopy, phonon spectrum and thermal properties from given force constants (22 atoms): 7 s on 4 vCPUs (AMD EPYC).", "phonopy, phonon density of states from given force constants (22 atoms): 4 s on 4 vCPUs (AMD EPYC).", "phonopy, phonon dispersion from given force constants (22 atoms): 2 s on 4 vCPUs (AMD EPYC).", "Together these used 229 vCPU-hours."]}}